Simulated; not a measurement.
{"formula": "Li2MoO4", "space_group": "R-3", "property": "the elastic constants, and the bulk, shear and Young's moduli, in a hybrid", "method": {"name": "small strains in a hybrid, starting from the crystal as relaxed in HSEsol", "program": "dft", "run_in": "HSEsol", "as_run": ["The DFT code strained the relaxed crystal in HSEsol. Its stresses are corrected for a coarse k-mesh by runs of r²SCAN."], "in_general": "The crystal is strained slightly along each independent direction, in the hybrid that relaxed it and its own magnetic order. Each cell's atoms are relaxed on a coarse k-mesh, and r²SCAN's change of stress on a fine one corrects for that, except in a magnetic or correlated insulator, or where a strain nearly closes r²SCAN's gap. The moduli are Hill's means at 0 K. The DFT code relaxes the crystal and each strained cell's atoms, and gives the stresses. Our own scripts combine them and fit the constants."}, "notes": ["The DFT code strained the relaxed crystal in HSEsol. Its stresses are corrected for a coarse k-mesh by runs of r²SCAN."], "values": {"bulk_modulus_in_GPa": 46, "shear_modulus_in_GPa": 18, "Young's_modulus_in_GPa": 49}, "structure": {"cell": {"a": 14.224, "c": 9.481}, "sites": [["Li", "18f", 0.019, 0.2115, 0.4138], ["Li", "18f", 0.023, 0.214, 0.0849], ["Mo", "18f", 0.0193, 0.2149, 0.7494], ["O", "18f", 0.0013, 0.3276, 0.7481], ["O", "18f", 0.0871, 0.2135, 0.5961], ["O", "18f", 0.0892, 0.2151, 0.9021], ["O", "18f", 0.0988, 0.2083, 0.2497]], "relaxed_in": "HSEsol", "starting_structure": "a measured one from the Crystallography Open Database"}, "notes_on_the_results": {"notes": ["Elastic constants in GPa (atoms relaxed under strains of about 1%, x along a and y in the plane of a and b): C₁₁ = 69.5, C₁₂ = 40.0, C₁₃ = 26.3, C₃₃ = 93.2, C₄₄ = 17.2, C₁₄ = 0.3, C₁₅ = −0.1.", "A polycrystal, by Hill's mean: bulk modulus 46.3 GPa, shear modulus 18.4 GPa, Young's modulus 48.7 GPa, Poisson's ratio 0.32.", "Held at the hybrid's lattice and not its own, and with its atoms relaxed, r²SCAN gives a bulk modulus of 50.5 GPa and a shear modulus of 17.8 GPa."]}, "run_times": {"this_calculation": ["r²SCAN relaxation in a fixed cell for the elastic constants, 5 runs (42 atoms, 32 k-points, 5 steps): 23 to 67 s each on 16 vCPUs, summing to 3.5 min.", "HSEsol relaxation in a fixed cell for the elastic constants, 4 runs (42 atoms, 4 k-points): from 3.7 min to 7.9 min (both of those: 4 steps) on 16 vCPUs, summing to 20 min.", "r²SCAN single point for the elastic constants, 4 runs (42 atoms, 4 k-points): 14 to 15 s each on 4 vCPUs (Intel Xeon), summing to 59 s.", "r²SCAN single point for the elastic constants, 4 runs (42 atoms, 32 k-points): 14 to 25 s each on 16 vCPUs, summing to 81 s.", "Together these used 6.7 vCPU-hours."]}}